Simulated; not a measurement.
{"material": "amorphous Be₀.₉Ti₀.₁O₁.₁ on Ge", "family": "amorphous insulators on silicon, germanium and other cubic channels", "design": {"channel": "Ge", "host": "Be", "guest": "Ti", "share": 0.1, "nitrogen": 0}, "what": "one periodic stack of amorphous Be₀.₉Ti₀.₁O₁.₁ and Ge(001), with two interfaces", "formula": "Be75Ti8Ge88O107", "method": "A stack is periodic, with two abrupt interfaces on Ge(001), and has no native oxide, interlayer, hydrogen or fixed charge. The insulator has just enough extra anions to take the electrons of the faces' cut bonds. The insulator was melted and quenched between the faces by the learned potential PET-MAD, with every mass set to 25 u, under restraints that keep the channel whole, its back bonds free of anions, the anions apart and the film unpolarised. Then r²SCAN relaxed it for up to about eight steps at one k-point, with the channel's inner planes held, and lined up the two sides by the potentials at their atoms. The insulator's edges are medians over 6 cells of the glass alone, which PET-MAD quenched and r²SCAN relaxed. They are from PBE0 with 1/ε∞ of exact exchange, in one snapshot of PET-MAD's zero-point and 300 K vibrations. The channel's edges are HSE06's at r²SCAN's lattice, with the valence edge raised as spin–orbit coupling raises r²SCAN's. The code is our DFT code, but for the channel's lattice and spin–orbit shift and the glass's ε∞, which are VASP's.", "check_against_measurements": {"summary": "This method failed its check, against internal photoemission from one group on 12 channels and photoemission from seven groups on silicon. Between channels, a change in the insulator's conduction edge over the channel's valence edge was 0.68 eV off (root mean square), where 0.5 was allowed and predicting no change gives 0.70. A change of insulator was 0.69 eV off for electrons, against 0.64, and 0.87 for holes, against 0.92. Without silica, both were about twice as far off as predicting no change. Against internal photoemission, the conduction edges of insulators other than silica lay 0.5 eV too low on silicon, on average, and 0.5 eV too high on germanium. Barriers for holes were 0.7 eV too high on average, and Al₂O₃'s and HfO₂'s on silicon 0.9 to 2.3 eV too high. Nine of the alloy channels weren't compared, SiGe among them. The channel's gap, which the barrier for electrons subtracts, is unchecked, as are the density, the permittivity and the bonds.", "properties": {}}, "caveats": ["The potential feels no long-range field, and it sets where the ions near the interface end up, and so the interface's dipole. Melting eight pairs again in r²SCAN moved their mean barriers by up to 0.7 eV, and the standard errors leave that out.", "A stack has a gap if r²SCAN gives it over 0.3 eV at its one k-point. The others are averaged in, and the mean is unsound if they are the majority.", "By our own rule, a cell is partly crystallised if its cations' strongest Bragg peak is over half a perfect crystal's. Glassy ones have 0.15 to 0.4 of it, and some lie between.", "The hybrid's gaps of these glasses can miss those of real films by about 2 eV either way. Silica's is 9.9 eV against a measured 8.9 (Afanas'ev and Stesmans, 2000)."], "this_stack": {"electron_barrier_ev": 3.046, "hole_barrier_ev": 3.009, "r2scan_gap_at_one_k_point_ev": 0.985}, "mean_of_all_stacks": {"electron_barrier_ev": 2.776, "hole_barrier_ev": 3.285, "percent_with_a_gap": 80.0}, "partly_crystallised": false, "strongest_bragg_peak_of_the_cations": 0.122, "mean_atom_of_the_channel_faces": {"bonds_to_insulator_anions": 2.0, "bonds_to_insulator_cations": 0.062, "bonds_along_the_face": 0.0, "share_with_under_four_bonds": 0.0}, "largest_force_left_ev_angstrom": 0.33, "quench_ps": 15.3, "structure_from_learned_potential": {"lattice_angstrom": [[11.361, 0.0, 0.0], [0.0, 11.361, 0.0], [0.0, 0.0, 30.754]], "sites_fractional": [["Ge", 0.0274, 0.0224, 0.4623], ["Ge", 0.2391, 0.2375, 0.4699], ["Ge", 0.9892, 0.4997, 0.4627], ["Ge", 0.2993, 0.7828, 0.4522], ["Ge", 0.5013, 0.989, 0.4627], ["Ge", 0.792, 0.2751, 0.4668], ["Ge", 0.524, 0.5297, 0.4586], ["Ge", 0.7317, 0.7332, 0.448], ["Ge", 0.1321, 0.3802, 0.4208], ["Ge", 0.3769, 0.1269, 0.4209], ["Ge", 0.1329, 0.8794, 0.4158], ["Ge", 0.3916, 0.6315, 0.4086], ["Ge", 0.635, 0.3731, 0.4207], ["Ge", 0.8825, 0.1301, 0.4169], ["Ge", 0.6186, 0.8798, 0.4101], ["Ge", 0.8761, 0.6162, 0.4109], ["Ge", 0.0078, 0.2557, 0.3712], ["Ge", 0.2546, 0.0067, 0.3702], ["Ge", 0.0028, 0.7519, 0.3705], ["Ge", 0.2525, 0.5013, 0.3711], ["Ge", 0.5019, 0.2515, 0.3737], ["Ge", 0.7546, 0.0049, 0.3704], ["Ge", 0.5057, 0.7558, 0.3637], ["Ge", 0.7477, 0.4938, 0.3685], ["Ge", 0.125, 0.125, 0.3232], ["Ge", 0.375, 0.375, 0.3232], ["Ge", 0.125, 0.625, 0.3232], ["Ge", 0.375, 0.875, 0.3232], ["Ge", 0.625, 0.125, 0.3232], ["Ge", 0.875, 0.375, 0.3232], ["Ge", 0.625, 0.625, 0.3232], ["Ge", 0.875, 0.875, 0.3232], ["Ge", 0.0, 0.0, 0.2771], ["Ge", 0.25, 0.25, 0.2771], ["Ge", 0.0, 0.5, 0.2771], ["Ge", 0.25, 0.75, 0.2771], ["Ge", 0.5, 0.0, 0.2771], ["Ge", 0.75, 0.25, 0.2771], ["Ge", 0.5, 0.5, 0.2771], ["Ge", 0.75, 0.75, 0.2771], ["Ge", 0.125, 0.375, 0.2309], ["Ge", 0.375, 0.125, 0.2309], ["Ge", 0.125, 0.875, 0.2309], ["Ge", 0.375, 0.625, 0.2309], ["Ge", 0.625, 0.375, 0.2309], ["Ge", 0.875, 0.125, 0.2309], ["Ge", 0.625, 0.875, 0.2309], ["Ge", 0.875, 0.625, 0.2309], ["Ge", 0.0, 0.25, 0.1847], ["Ge", 0.25, 0.0, 0.1847], ["Ge", 0.0, 0.75, 0.1847], ["Ge", 0.25, 0.5, 0.1847], ["Ge", 0.5, 0.25, 0.1847], ["Ge", 0.75, 0.0, 0.1847], ["Ge", 0.5, 0.75, 0.1847], ["Ge", 0.75, 0.5, 0.1847], ["Ge", 0.125, 0.125, 0.1385], ["Ge", 0.375, 0.375, 0.1385], ["Ge", 0.125, 0.625, 0.1385], ["Ge", 0.375, 0.875, 0.1385], ["Ge", 0.625, 0.125, 0.1385], ["Ge", 0.875, 0.375, 0.1385], ["Ge", 0.625, 0.625, 0.1385], ["Ge", 0.875, 0.875, 0.1385], ["Ge", 0.9973, 0.0046, 0.0879], ["Ge", 0.2519, 0.2475, 0.0906], ["Ge", 0.9975, 0.5023, 0.0936], ["Ge", 0.2432, 0.7571, 0.0919], ["Ge", 0.4974, 0.9991, 0.0939], ["Ge", 0.7469, 0.2538, 0.0903], ["Ge", 0.4956, 0.5001, 0.0894], ["Ge", 0.7439, 0.7569, 0.0929], ["Ge", 0.1263, 0.3797, 0.0489], ["Ge", 0.3767, 0.1153, 0.0452], ["Ge", 0.1279, 0.8826, 0.0402], ["Ge", 0.3619, 0.6282, 0.0472], ["Ge", 0.615, 0.3693, 0.0409], ["Ge", 0.8705, 0.1343, 0.0413], ["Ge", 0.6168, 0.8781, 0.0471], ["Ge", 0.8688, 0.6318, 0.0499], ["Ge", 0.9809, 0.2931, 0.0014], ["Ge", 0.275, 0.9869, 0.9904], ["Ge", 0.0175, 0.7227, 0.0027], ["Ge", 0.2315, 0.5126, 0.9996], ["Ge", 0.5193, 0.2068, 0.9961], ["Ge", 0.7323, 0.0084, 0.0004], ["Ge", 0.471, 0.7673, 0.0031], ["Ge", 0.7495, 0.5052, 0.0013], ["Be", 0.9738, 0.4654, 0.8644], ["O", 0.7949, 0.6079, 0.6251], ["O", 0.2978, 0.2857, 0.522], ["O", 0.6257, 0.1371, 0.5777], ["O", 0.6567, 0.5869, 0.8596], ["O", 0.0532, 0.9027, 0.7197], ["Ti", 0.0768, 0.0045, 0.8986], ["Ti", 0.8529, 0.8556, 0.5341], ["Be", 0.8226, 0.028, 0.8719], ["O", 0.4471, 0.0492, 0.8842], ["O", 0.5334, 0.3862, 0.7055], ["O", 0.7691, 0.9733, 0.5556], ["O", 0.3066, 0.4561, 0.956], ["O", 0.7289, 0.4448, 0.6808], ["O", 0.2274, 0.2965, 0.7818], ["O", 0.9714, 0.3328, 0.8546], ["O", 0.1161, 0.9233, 0.8015], ["O", 0.1118, 0.6067, 0.9791], ["Be", 0.82, 0.1116, 0.7726], ["Be", 0.6484, 0.4187, 0.5842], ["O", 0.5589, 0.9104, 0.5951], ["Be", 0.8541, 0.2795, 0.8305], ["Ti", 0.0352, 0.078, 0.5628], ["Be", 0.5565, 0.0923, 0.6823], ["Be", 0.8237, 0.2578, 0.5591], ["O", 0.1604, 0.515, 0.7672], ["O", 0.3714, 0.8676, 0.9753], ["O", 0.1556, 0.6602, 0.5683], ["O", 0.3168, 0.6642, 0.6283], ["O", 0.4294, 0.4896, 0.5007], ["O", 0.5694, 0.2392, 0.7865], ["O", 0.0427, 0.1756, 0.6555], ["O", 0.7382, 0.5285, 0.9438], ["Be", 0.6308, 0.3477, 0.6717], ["O", 0.7016, 0.0765, 0.7503], ["O", 0.3301, 0.2626, 0.6112], ["Be", 0.6841, 0.6152, 0.5337], ["Be", 0.6551, 0.4691, 0.8307], ["O", 0.0511, 0.2896, 0.9508], ["Ti", 0.5263, 0.3819, 0.7645], ["Be", 0.681, 0.0922, 0.5355], ["Be", 0.8623, 0.4744, 0.5597], ["Be", 0.8194, 0.668, 0.58], ["O", 0.9692, 0.0745, 0.9319], ["Be", 0.3578, 0.7189, 0.7211], ["O", 0.3685, 0.4446, 0.6545], ["O", 0.5444, 0.7902, 0.8786], ["Be", 0.9666, 0.2859, 0.6709], ["O", 0.2767, 0.0939, 0.67], ["O", 0.7637, 0.2057, 0.5166], ["Be", 0.418, 0.4802, 0.7007], ["O", 0.7124, 0.6599, 0.7045], ["Be", 0.0334, 0.4906, 0.7824], ["Be", 0.3372, 0.0802, 0.716], ["Be", 0.7386, 0.2589, 0.8853], ["O", 0.284, 0.8553, 0.5717], ["O", 0.3388, 0.3099, 0.8865], ["O", 0.2724, 0.7092, 0.5011], ["Be", 0.2092, 0.8601, 0.8307], ["Be", 0.4716, 0.5658, 0.5545], ["O", 0.9459, 0.2016, 0.5682], ["Be", 0.2139, 0.7464, 0.8958], ["Be", 0.7681, 0.9339, 0.6709], ["O", 0.2332, 0.0507, 0.9403], ["O", 0.3625, 0.4285, 0.7478], ["O", 0.693, 0.9799, 0.8821], ["O", 0.8578, 0.2378, 0.7835], ["O", 0.8716, 0.2536, 0.7026], ["O", 0.1271, 0.1405, 0.8768], ["Be", 0.2263, 0.7432, 0.6014], ["O", 0.1765, 0.8707, 0.8823], ["Be", 0.5091, 0.7784, 0.5914], ["O", 0.4911, 0.1103, 0.6369], ["Be", 0.7251, 0.767, 0.7322], ["O", 0.9821, 0.5045, 0.5794], ["O", 0.806, 0.9086, 0.9685], ["O", 0.6046, 0.0445, 0.4964], ["Be", 0.9898, 0.9637, 0.8136], ["O", 0.1159, 0.79, 0.6363], ["O", 0.9438, 0.9599, 0.8605], ["O", 0.844, 0.0484, 0.6678], ["O", 0.3123, 0.4964, 0.8333], ["Be", 0.7247, 0.696, 0.6542], ["Be", 0.5157, 0.0511, 0.5886], ["O", 0.8958, 0.386, 0.4859], ["O", 0.7216, 0.7596, 0.5572], ["Be", 0.5685, 0.678, 0.846], ["O", 0.3965, 0.8796, 0.4836], ["Be", 0.2591, 0.3356, 0.7352], ["O", 0.2212, 0.7127, 0.7287], ["O", 0.989, 0.9695, 0.516], ["O", 0.422, 0.2399, 0.9541], ["Be", 0.1078, 0.6292, 0.8455], ["O", 0.9472, 0.5124, 0.9101], ["Be", 0.3078, 0.1864, 0.5664], ["Be", 0.3932, 0.402, 0.8529], ["O", 0.7329, 0.3556, 0.8428], ["Be", 0.2907, 0.989, 0.5693], ["Be", 0.6681, 0.8498, 0.8914], ["Ti", 0.3131, 0.1469, 0.8898], ["O", 0.6377, 0.832, 0.7625], ["O", 0.9995, 0.6387, 0.7004], ["O", 0.7396, 0.8351, 0.6358], ["Be", 0.253, 0.3638, 0.6491], ["Be", 0.9225, 0.9325, 0.7349], ["Be", 0.7807, 0.1612, 0.6878], ["Be", 0.8376, 0.8025, 0.9415], ["Be", 0.2922, 0.5291, 0.6188], ["O", 0.9582, 0.429, 0.6589], ["O", 0.1751, 0.454, 0.6241], ["O", 0.0119, 0.5488, 0.8272], ["O", 0.2076, 0.3017, 0.6916], ["Be", 0.0458, 0.4615, 0.6194], ["O", 0.4305, 0.6207, 0.7022], ["O", 0.8842, 0.4196, 0.9903], ["O", 0.3482, 0.7089, 0.8877], ["Be", 0.5973, 0.2026, 0.6208], ["O", 0.3523, 0.889, 0.8272], ["Be", 0.821, 0.4883, 0.6486], ["Be", 0.416, 0.7963, 0.8551], ["O", 0.2087, 0.6989, 0.8176], ["O", 0.9139, 0.0093, 0.7755], ["Be", 0.1698, 0.6457, 0.5205], ["O", 0.6604, 0.2044, 0.6696], ["Be", 0.3552, 0.346, 0.9361], ["O", 0.8086, 0.8723, 0.7177], ["Be", 0.0169, 0.8384, 0.6072], ["Be", 0.4647, 0.7264, 0.9159], ["Be", 0.0259, 0.6248, 0.563], ["Be", 0.5611, 0.113, 0.7638], ["O", 0.3797, 0.4708, 0.5761], ["O", 0.7805, 0.3757, 0.5785], ["O", 0.836, 0.1621, 0.8643], ["O", 0.9562, 0.7349, 0.9495], ["Be", 0.4325, 0.6675, 0.6549], ["O", 0.6497, 0.4888, 0.7697], ["O", 0.6129, 0.2052, 0.8786], ["Be", 0.3609, 0.4074, 0.5321], ["O", 0.5194, 0.4033, 0.8338], ["O", 0.3124, 0.122, 0.8305], ["Be", 0.3534, 0.7806, 0.537], ["Be", 0.409, 0.021, 0.8329], ["Ti", 0.9663, 0.2301, 0.9036], ["O", 0.4701, 0.1094, 0.7225], ["O", 0.9963, 0.9754, 0.6081], ["Be", 0.6013, 0.282, 0.8366], ["Be", 0.8547, 0.4376, 0.9355], ["Be", 0.6941, 0.8781, 0.5863], ["O", 0.5679, 0.3474, 0.617], ["Be", 0.595, 0.8671, 0.6466], ["O", 0.8164, 0.5836, 0.537], ["Ti", 0.0965, 0.7571, 0.6943], ["Be", 0.1697, 0.1778, 0.675], ["O", 0.1213, 0.1369, 0.4847], ["Be", 0.0254, 0.6163, 0.9264], ["Be", 0.3643, 0.151, 0.639], ["O", 0.0574, 0.5917, 0.5011], ["O", 0.4581, 0.6977, 0.8156], ["Be", 0.5872, 0.0759, 0.885], ["O", 0.6029, 0.5273, 0.5591], ["O", 0.3946, 0.0731, 0.5631], ["O", 0.8299, 0.8244, 0.4775], ["O", 0.541, 0.7356, 0.6386], ["Be", 0.4275, 0.3758, 0.6147], ["Be", 0.6904, 0.5287, 0.7196], ["O", 0.7515, 0.7529, 0.9082], ["O", 0.6239, 0.1028, 0.9737], ["O", 0.6246, 0.9609, 0.6843], ["O", 0.6342, 0.6364, 0.4814], ["Ti", 0.4825, 0.8559, 0.7798], ["O", 0.4578, 0.706, 0.5538], ["O", 0.9504, 0.4396, 0.747], ["Be", 0.9779, 0.503, 0.7041], ["Be", 0.8876, 0.317, 0.7461], ["Be", 0.2471, 0.1657, 0.7893], ["Be", 0.3308, 0.6305, 0.8365], ["Be", 0.7182, 0.6206, 0.9047], ["Be", 0.1939, 0.6428, 0.7709], ["O", 0.5212, 0.6918, 0.9575], ["O", 0.191, 0.0946, 0.5694], ["O", 0.1216, 0.6509, 0.8936], ["O", 0.2333, 0.0718, 0.7509], ["O", 0.4022, 0.8432, 0.7323], ["Be", 0.6837, 0.9491, 0.7339], ["O", 0.8249, 0.3061, 0.9228], ["Be", 0.2595, 0.4366, 0.7906], ["O", 0.5099, 0.0101, 0.797], ["Be", 0.1429, 0.9707, 0.7557], ["Be", 0.9636, 0.0655, 0.6472], ["O", 0.946, 0.7552, 0.5741]]}, "structure_after_r2scan": {"lattice_angstrom": [[11.361, 0.0, 0.0], [0.0, 11.361, 0.0], [0.0, 0.0, 30.754]], "sites_fractional": [["Ge", 0.0252, 0.0191, 0.4622], ["Ge", 0.2365, 0.23, 0.4698], ["Ge", 0.9829, 0.4897, 0.4631], ["Ge", 0.2964, 0.7821, 0.452], ["Ge", 0.4986, 0.9859, 0.4611], ["Ge", 0.7885, 0.2689, 0.4683], ["Ge", 0.5192, 0.5245, 0.4594], ["Ge", 0.726, 0.7254, 0.4488], ["Ge", 0.1307, 0.3764, 0.4218], ["Ge", 0.3761, 0.1253, 0.4203], ["Ge", 0.1302, 0.8771, 0.416], ["Ge", 0.3891, 0.6296, 0.4096], ["Ge", 0.6332, 0.3702, 0.4218], ["Ge", 0.8804, 0.1274, 0.4178], ["Ge", 0.6183, 0.8752, 0.4105], ["Ge", 0.8731, 0.6117, 0.412], ["Ge", 0.0061, 0.2532, 0.3712], ["Ge", 0.2528, 0.0048, 0.3698], ["Ge", 1.0, 0.749, 0.3704], ["Ge", 0.2504, 0.4991, 0.3708], ["Ge", 0.5007, 0.2508, 0.3726], ["Ge", 0.7535, 0.0024, 0.3701], ["Ge", 0.5037, 0.7532, 0.3637], ["Ge", 0.7451, 0.4913, 0.3683], ["Ge", 0.125, 0.125, 0.3232], ["Ge", 0.375, 0.375, 0.3232], ["Ge", 0.125, 0.625, 0.3232], ["Ge", 0.375, 0.875, 0.3232], ["Ge", 0.625, 0.125, 0.3232], ["Ge", 0.875, 0.375, 0.3232], ["Ge", 0.625, 0.625, 0.3232], ["Ge", 0.875, 0.875, 0.3232], ["Ge", 0.0, 0.0, 0.2771], ["Ge", 0.25, 0.25, 0.2771], ["Ge", 0.0, 0.5, 0.2771], ["Ge", 0.25, 0.75, 0.2771], ["Ge", 0.5, 0.0, 0.2771], ["Ge", 0.75, 0.25, 0.2771], ["Ge", 0.5, 0.5, 0.2771], ["Ge", 0.75, 0.75, 0.2771], ["Ge", 0.125, 0.375, 0.2309], ["Ge", 0.375, 0.125, 0.2309], ["Ge", 0.125, 0.875, 0.2309], ["Ge", 0.375, 0.625, 0.2309], ["Ge", 0.625, 0.375, 0.2309], ["Ge", 0.875, 0.125, 0.2309], ["Ge", 0.625, 0.875, 0.2309], ["Ge", 0.875, 0.625, 0.2309], ["Ge", 0.0, 0.25, 0.1847], ["Ge", 0.25, 0.0, 0.1847], ["Ge", 0.0, 0.75, 0.1847], ["Ge", 0.25, 0.5, 0.1847], ["Ge", 0.5, 0.25, 0.1847], ["Ge", 0.75, 0.0, 0.1847], ["Ge", 0.5, 0.75, 0.1847], ["Ge", 0.75, 0.5, 0.1847], ["Ge", 0.125, 0.125, 0.1385], ["Ge", 0.375, 0.375, 0.1385], ["Ge", 0.125, 0.625, 0.1385], ["Ge", 0.375, 0.875, 0.1385], ["Ge", 0.625, 0.125, 0.1385], ["Ge", 0.875, 0.375, 0.1385], ["Ge", 0.625, 0.625, 0.1385], ["Ge", 0.875, 0.875, 0.1385], ["Ge", 0.9981, 0.004, 0.0886], ["Ge", 0.251, 0.2491, 0.0919], ["Ge", 0.9978, 0.502, 0.0937], ["Ge", 0.2436, 0.7556, 0.092], ["Ge", 0.4967, 0.9998, 0.0951], ["Ge", 0.7497, 0.2515, 0.0911], ["Ge", 0.4977, 0.4988, 0.0911], ["Ge", 0.7466, 0.7553, 0.094], ["Ge", 0.1277, 0.3809, 0.0487], ["Ge", 0.376, 0.1183, 0.0472], ["Ge", 0.1256, 0.8809, 0.04], ["Ge", 0.368, 0.6272, 0.0486], ["Ge", 0.6179, 0.3686, 0.0431], ["Ge", 0.8734, 0.1329, 0.0414], ["Ge", 0.6203, 0.8793, 0.0499], ["Ge", 0.8711, 0.6322, 0.0494], ["Ge", 0.9813, 0.2934, 0.002], ["Ge", 0.2763, 0.9874, 0.9939], ["Ge", 0.0202, 0.7184, 0.0016], ["Ge", 0.238, 0.5137, 0.0012], ["Ge", 0.5231, 0.2066, 0.9998], ["Ge", 0.734, 0.0052, 0.0025], ["Ge", 0.4763, 0.771, 0.0069], ["Ge", 0.7524, 0.5008, 0.0041], ["Be", 0.9591, 0.4519, 0.8616], ["O", 0.8032, 0.5938, 0.6247], ["O", 0.2979, 0.2727, 0.5224], ["O", 0.6219, 0.1272, 0.5795], ["O", 0.646, 0.5705, 0.8635], ["O", 0.0364, 0.878, 0.7234], ["Ti", 0.0588, 0.9941, 0.9019], ["Ti", 0.848, 0.8473, 0.5347], ["Be", 0.8086, 0.0152, 0.875], ["O", 0.4357, 0.0379, 0.8864], ["O", 0.5517, 0.412, 0.7077], ["O", 0.7613, 0.9604, 0.5572], ["O", 0.3042, 0.4512, 0.9566], ["O", 0.7377, 0.424, 0.6763], ["O", 0.2225, 0.269, 0.7798], ["O", 0.9598, 0.318, 0.8543], ["O", 0.1033, 0.9137, 0.8051], ["O", 0.1272, 0.6155, 0.982], ["Be", 0.8029, 0.0889, 0.7748], ["Be", 0.6447, 0.4086, 0.5861], ["O", 0.5542, 0.898, 0.595], ["Be", 0.8417, 0.2615, 0.831], ["Ti", 0.0288, 0.067, 0.5636], ["Be", 0.5483, 0.0759, 0.6843], ["Be", 0.8158, 0.2459, 0.5619], ["O", 0.1538, 0.4835, 0.7632], ["O", 0.3794, 0.875, 0.9803], ["O", 0.1513, 0.6449, 0.5673], ["O", 0.2985, 0.6409, 0.6306], ["O", 0.4267, 0.4826, 0.5024], ["O", 0.5614, 0.224, 0.7874], ["O", 0.0379, 0.1488, 0.6547], ["O", 0.7291, 0.5206, 0.9472], ["Be", 0.631, 0.3371, 0.671], ["O", 0.6835, 0.0505, 0.7554], ["O", 0.3271, 0.2449, 0.6122], ["Be", 0.6813, 0.6052, 0.5349], ["Be", 0.6505, 0.4557, 0.8325], ["O", 0.0438, 0.2836, 0.9502], ["Ti", 0.524, 0.3699, 0.7682], ["Be", 0.6738, 0.0849, 0.5362], ["Be", 0.8611, 0.457, 0.5568], ["Be", 0.8207, 0.6542, 0.5789], ["O", 0.956, 0.0668, 0.9359], ["Be", 0.3398, 0.7076, 0.7228], ["O", 0.3663, 0.4243, 0.6567], ["O", 0.5338, 0.7754, 0.8789], ["Be", 0.9663, 0.2622, 0.6701], ["O", 0.2722, 0.066, 0.6684], ["O", 0.7574, 0.1993, 0.5183], ["Be", 0.4156, 0.4682, 0.7019], ["O", 0.6972, 0.6379, 0.7026], ["Be", 0.0268, 0.4644, 0.7801], ["Be", 0.3281, 0.054, 0.7155], ["Be", 0.729, 0.2468, 0.8875], ["O", 0.2777, 0.8401, 0.5758], ["O", 0.3282, 0.2925, 0.8898], ["O", 0.2636, 0.7086, 0.5009], ["Be", 0.1991, 0.8732, 0.8369], ["Be", 0.4678, 0.553, 0.5555], ["O", 0.9366, 0.1879, 0.5714], ["Be", 0.2009, 0.7365, 0.899], ["Be", 0.7551, 0.9142, 0.6723], ["O", 0.2298, 0.0482, 0.9433], ["O", 0.3632, 0.3992, 0.7463], ["O", 0.6798, 0.9672, 0.8851], ["O", 0.842, 0.2164, 0.784], ["O", 0.8708, 0.2287, 0.702], ["O", 0.1099, 0.1281, 0.879], ["Be", 0.2141, 0.723, 0.6037], ["O", 0.1622, 0.8639, 0.8865], ["Be", 0.4852, 0.774, 0.5937], ["O", 0.488, 0.0954, 0.6386], ["Be", 0.7051, 0.7421, 0.7324], ["O", 0.9821, 0.4825, 0.5771], ["O", 0.8009, 0.8986, 0.9709], ["O", 0.5956, 0.0372, 0.4984], ["Be", 0.9743, 0.9477, 0.8168], ["O", 0.1015, 0.7703, 0.6369], ["O", 0.9286, 0.9461, 0.8642], ["O", 0.833, 0.0268, 0.6667], ["O", 0.3006, 0.4656, 0.8309], ["Be", 0.7373, 0.6776, 0.6554], ["Be", 0.513, 0.037, 0.5896], ["O", 0.8913, 0.3791, 0.4896], ["O", 0.7193, 0.7454, 0.5577], ["Be", 0.5545, 0.6582, 0.8498], ["O", 0.3904, 0.8816, 0.4815], ["Be", 0.2586, 0.3075, 0.7333], ["O", 0.2036, 0.6928, 0.7272], ["O", 0.9825, 0.9647, 0.5156], ["O", 0.43, 0.243, 0.9577], ["Be", 0.1043, 0.6079, 0.8425], ["O", 0.9247, 0.5084, 0.9055], ["Be", 0.3034, 0.1727, 0.5665], ["Be", 0.3809, 0.3781, 0.8539], ["O", 0.724, 0.339, 0.8449], ["Be", 0.2841, 0.9746, 0.5714], ["Be", 0.6562, 0.8355, 0.8922], ["Ti", 0.2992, 0.1311, 0.8917], ["O", 0.6171, 0.8078, 0.7629], ["O", 0.9847, 0.6135, 0.7012], ["O", 0.7271, 0.8134, 0.6376], ["Be", 0.2517, 0.3395, 0.6485], ["Be", 0.9062, 0.9068, 0.7386], ["Be", 0.7775, 0.145, 0.6842], ["Be", 0.8288, 0.7937, 0.9427], ["Be", 0.2866, 0.5073, 0.6193], ["O", 0.9597, 0.4033, 0.6569], ["O", 0.1738, 0.428, 0.6226], ["O", 0.007, 0.5279, 0.8242], ["O", 0.2047, 0.274, 0.6902], ["Be", 0.0452, 0.437, 0.617], ["O", 0.4125, 0.6089, 0.7052], ["O", 0.8854, 0.4179, 0.9897], ["O", 0.3354, 0.7128, 0.8994], ["Be", 0.5911, 0.189, 0.6227], ["O", 0.3396, 0.8704, 0.8318], ["Be", 0.8243, 0.4631, 0.6417], ["Be", 0.3966, 0.7715, 0.8593], ["O", 0.2044, 0.6631, 0.8132], ["O", 0.8966, 0.9864, 0.7785], ["Be", 0.1634, 0.6395, 0.5192], ["O", 0.6533, 0.192, 0.6726], ["Be", 0.3534, 0.3385, 0.9384], ["O", 0.7922, 0.8499, 0.7198], ["Be", 0.0105, 0.8204, 0.6053], ["Be", 0.4559, 0.7292, 0.9213], ["Be", 0.0237, 0.6018, 0.5587], ["Be", 0.548, 0.0945, 0.7658], ["O", 0.3789, 0.4542, 0.5775], ["O", 0.7781, 0.3665, 0.5819], ["O", 0.8256, 0.1487, 0.8673], ["O", 0.9493, 0.7249, 0.9491], ["Be", 0.4106, 0.656, 0.6575], ["O", 0.6421, 0.4738, 0.7792], ["O", 0.6032, 0.1916, 0.8808], ["Be", 0.3598, 0.3946, 0.5328], ["O", 0.5073, 0.3826, 0.8361], ["O", 0.2932, 0.0975, 0.8325], ["Be", 0.3383, 0.7606, 0.5408], ["Be", 0.3964, 0.0034, 0.8365], ["Ti", 0.9562, 0.2212, 0.9047], ["O", 0.4589, 0.0923, 0.7239], ["O", 0.9881, 0.9562, 0.6064], ["Be", 0.5933, 0.2668, 0.8387], ["Be", 0.8426, 0.4307, 0.9354], ["Be", 0.6862, 0.8598, 0.5864], ["O", 0.5652, 0.3349, 0.6193], ["Be", 0.5819, 0.8521, 0.6477], ["O", 0.813, 0.5688, 0.5369], ["Ti", 0.0773, 0.7353, 0.6943], ["Be", 0.1657, 0.1507, 0.6732], ["O", 0.1175, 0.133, 0.485], ["Be", 0.9973, 0.6188, 0.9176], ["Be", 0.3594, 0.1284, 0.6379], ["O", 0.0488, 0.5837, 0.5021], ["O", 0.4404, 0.6722, 0.8203], ["Be", 0.5757, 0.0634, 0.8875], ["O", 0.6002, 0.5172, 0.561], ["O", 0.3888, 0.058, 0.5663], ["O", 0.8224, 0.8181, 0.4785], ["O", 0.504, 0.7396, 0.6419], ["Be", 0.4253, 0.3602, 0.616], ["Be", 0.6688, 0.5022, 0.7109], ["O", 0.7438, 0.7425, 0.9093], ["O", 0.6249, 0.1008, 0.9773], ["O", 0.6139, 0.9445, 0.6858], ["O", 0.6297, 0.6298, 0.4831], ["Ti", 0.4664, 0.8393, 0.7836], ["O", 0.4466, 0.6924, 0.5561], ["O", 0.9415, 0.413, 0.7462], ["Be", 0.9643, 0.4768, 0.7027], ["Be", 0.8787, 0.2917, 0.7458], ["Be", 0.2364, 0.1388, 0.7888], ["Be", 0.3219, 0.597, 0.8252], ["Be", 0.7094, 0.6094, 0.9072], ["Be", 0.18, 0.613, 0.7671], ["O", 0.5266, 0.6989, 0.9606], ["O", 0.1854, 0.0809, 0.5693], ["O", 0.1062, 0.6431, 0.8902], ["O", 0.2234, 0.045, 0.7506], ["O", 0.3793, 0.8304, 0.7376], ["Be", 0.668, 0.9271, 0.7357], ["O", 0.8147, 0.2979, 0.9247], ["Be", 0.2488, 0.4057, 0.7886], ["O", 0.4937, 0.9929, 0.7997], ["Be", 0.1293, 0.9474, 0.7571], ["Be", 0.9542, 0.0419, 0.6462], ["O", 0.9425, 0.7404, 0.5719]]}, "definitions": "The barrier for holes is the channel's valence edge less the insulator's, and that for electrons is the insulator's conduction edge less the channel's. By our own rule, the glass's valence edge passes over one filled level for every 20 anions, which in oxides usually puts it 0.2 to 0.7 eV under the highest, and with nitrogen can put it further. Its conduction edge passes over up to as many empty levels that are spread over fewer than ten atoms.", "run_times": ["r²SCAN and HSE06 on the channel's crystal in our DFT code (8 atoms): 44 s on 16 vCPUs (Intel Xeon).", "melt, quench and vibrations of the glass with PET-MAD, 6 runs (143 atoms): 4,485 to 5,767 s each on 4 vCPUs (AMD EPYC).", "r²SCAN relaxation of the glass in our DFT code, 6 runs (143 atoms): 129 to 551 s each on 16 vCPUs (AMD EPYC, Intel Xeon).", "levels of the glass in our DFT code, once with HSE06 and twice with dielectric-dependent PBE0, 6 runs (143 atoms): 207 to 788 s each on 16 vCPUs (AMD EPYC, Intel Xeon).", "melt and quench of the insulator on the channel with PET-MAD, 10 runs (278 atoms): 787 to 2,711 s each on 16 vCPUs (AMD EPYC, Intel Xeon).", "r²SCAN relaxation of the stack in our DFT code, 10 runs (278 atoms): 157 to 443 s each on 16 vCPUs (AMD EPYC, Intel Xeon)."]}